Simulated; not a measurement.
{"formula": "CaPuBr4", "space_group": "C2/m", "property": "magnetic ordering temperature, exchange couplings and magnons", "method": {"name": "r²SCAN linear response, with a classical Monte Carlo", "program": "The DFT code and UppASD 6.0.2", "known_error": "Our tests had too few crystals with such spins to give its error, but a weak ferromagnet's temperature can be over ten times too high."}, "notes": ["These values belong to the calculated collinear order, which may well not be the real one, and another order would have others.", "The spins are turned slightly, with all the electrons free to relax, and the energy is mapped on E = −Σ J e·e over pairs of unit vectors, so a positive J favours parallel spins.", "The response is on a k-mesh of 560 points, with 72 empty bands and a smearing of 0.1 eV.", "The Curie–Weiss temperature is much rougher than an ordering temperature, and can have the wrong sign where couplings compete.", "The remaining notes are on the crystal's structure and ground state.", "A partly filled 5f shell has several states in r²SCAN, and a calculation can end in one that is up to 0.1 eV per atom above the lowest, with another gap and another ranking of the magnetic orders. In our tests, r²SCAN's volumes for metals with moments on plutonium ran from 6% too small to 10% too large. In our tests, r²SCAN put plutonium's dihalides, Pu₂Cl₅ and Pu₂Br₅ 50 to 150 meV per atom below mixtures of the metal and the trihalide. That is doubtful, since a study of the phase diagram of Pu and PuCl₃ found no lower chloride (Los Alamos report LADC-5728).", "The ground state's moments on plutonium are the spins alone, without the orbital moments that spin–orbit coupling brings. The real moments on plutonium, and their order, may be quite different, and in many such metals they vanish.", "DFT can miss strong correlation in the 5f bands of plutonium, so the real states at the Fermi level may be quite different.", "Without a U, r²SCAN+rVV10 can turn an insulating oxide or halide with moments into a metal.", "r²SCAN+rVV10 can give a metal moments that are too large, or that the real one lacks, and can choose the wrong order."], "caution": "Some of these results are doubtful; see the notes after them.", "values": {"curie_temperature_K": null}, "structure": {"cell": {"a": 12.57, "b": 4.266, "c": 7.57, "beta": 101.82}, "sites": [["Ca", "2a", 0, 0, 0], ["Pu", "2d", 0, 0.5, 0.5], ["Br", "4i", 0.1299, 0, 0.363], ["Br", "4i", 0.3742, 0, 0.1163]], "relaxed_in": "r²SCAN+rVV10", "starting_structure": "a calculated one from the Alexandria database"}, "ground_state": {"method": "r²SCAN+rVV10", "program": "dft", "energy_above_hull_meV_per_atom": 35, "magnetic_order": "ferromagnetic", "kind_of_order_is_decided_in_this_method": false}, "notes_on_the_results": {"notes": ["Because of the f moments of Pu, none of the figures below is given as a value.", "An oxide or a halide without a gap is often a false metal, whose couplings can be far from the real crystal's.", "In this calculation it is a metal. Its spins are Pu 6.00 μB, with what they induce around them. Spin–orbit coupling is left out, and the functional describes the f moments of Pu badly, so what follows may be far from the truth.", "The chief couplings in meV, each with the first atom's number of such neighbours: Pu–Pu +22.7 (2 at 4.27 Å), +0.23 (4 at 6.64 Å), +1.0 (2 at 8.53 Å), +0.20 (4 at 8.69 Å).", "All of one atom's couplings add up to: Pu +49.4 meV. The model fades them out between 7 and 14 Å, and each sum is of the faded ones, though the chief couplings are given whole.", "In the model this order is stable against every small turn, so no spiral, canting or other order lies lower.", "In a classical Monte Carlo (UppASD) it orders at 55 K, against 191 K in mean field. The Curie–Weiss temperature is +191 K.", "Magnons, by UppASD's linear spin-wave theory without anisotropy: their band is 31 meV wide, and the stiffness D of ħω = Dq² is 23 meV Å², the geometric mean of three principal values that run from 7.8 to 170. That is an exchange stiffness A of 0.28 pJ/m. The higher magnons would be broadened by the electrons' spin flips.", "The remaining notes are on the crystal's structure and ground state.", "The magnetic order is undecided, since the lowest states are too close to rank with confidence.", "Spin–orbit coupling takes the ground state's density of states at the Fermi level from 0.07 to 0.31 per eV per atom."]}, "run_times": {"this_property": ["r²SCAN single point (6 atoms, 80 k-points, spin-polarised, light settings): 24 s on 4 vCPUs (Intel Xeon).", "r²SCAN single point with exchange couplings (6 atoms, 560 k-points, spin-polarised): 13 min on 16 vCPUs (Intel Xeon).", "UppASD, classical Heisenberg Monte Carlo temperature scan with the model's ground state and spin waves (1 spin and 30 couplings per cell, supercells of some thousands of spins): 37 s on 16 vCPUs (AMD EPYC).", "Together these used 3.7 vCPU-hours."]}}